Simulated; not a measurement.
{"material": "ZrO2 with Sr on 6.25% of the cation sites and W on 6.25% of the cation sites, stress-free", "series": ["Fluorite oxides with 2 Sr on cation sites and 2 W on cation sites, in a cell of 32 formula units, stress-free: the host changes", "ZrO2 with 2 X on cation sites and 2 W on cation sites, in a cell of 32 formula units, stress-free: the element X changes", "ZrO2 with n Sr on cation sites and n W on cation sites, in a cell of 32 formula units, stress-free: the number n changes"], "method": "Plane-wave PAW DFT in our DFT code, with static nuclei, in a neutral periodic cell of 32 formula units, Zr28Sr2W2O64. Structures were searched with the learned potential PET-MAD, which also proposed the steps, and relaxed on r²SCAN+rVV10's forces at the k-point (¼, ¼, ¼). Values in r²SCAN, PBEsol and LDA are each relaxed again in that functional, on its own lattice, and HSE06's are single points on the r²SCAN+rVV10 structures. Energies, gaps and charges are taken on four k-points that include Γ, after a search for lower electronic states, which also tries spin in the main method, and in the others if the gap is narrow. A gap is between the last filled and the first empty level there, a defect's included. The smooth cutoff is centred at 570 eV, or 510 eV in HSE06. The cell's edges are free and its angles held, but for the monoclinic phase's own. The polar phase's long axis is a, its polar and spacer layers alternate along b, and its polar axis is c. Space groups are those of the pure oxides. Each phase was tested for a plateau by relaxing its atoms further, towards 0.001 eV/Å, and then its cell if they moved, and any fall of over 0.5 meV per formula unit was kept. The cations are in one fixed quasi-random arrangement. Coordinations are Hoppe's effective ones, with their weighted bond lengths. The search for the tetragonal phase leans against forms in which Hf and Zr lose their eighth bond, and of two searches for a sevenfold phase, one that keeps it whole is preferred to one that half collapses. Two cells' levels are lined up by the mean electrostatic potential at their O atoms. There is no vibrational, surface or interface energy.", "known_errors": ["The checks against measurements give mean differences, for r²SCAN+rVV10 unless another method is named. Our marks were set beforehand. A value's is in brackets, and changes between compositions or stresses have to be within 50% of their size, with 80% going the right way.", "The polar phase's lattice constants, against measured ones of HfO2 with Ce, Y or Zr and of ZrO2: 0.6% off on 16 values (mark 1%). This met our marks.", "The HSE06 gap, against a film of Hf0.5Zr0.5O2: 6% too high on 1 value (mark 10%). This met our marks.", "The tetragonal phase's energy over the monoclinic's at 0 K, against the heats of that change in hot HfO2 and ZrO2: 28% too high on 2 values (mark 30%); the change is 98% off. This missed our marks.", "Whether the dopants with which one lab found a high remanent polarisation (Y, La, Sr, Ba, Nd, Sm and Er) favour polar over monoclinic HfO2, at 6.25%, more than those with a low one (Al, Ga, In, Mg, Co and Ni): 42 of 42 pairs go the right way. This met our marks. The order within either group wasn't tested.", "Which way HfO2's phases move with more Y, Sr, Ba, Mg or Ce, against experiment: 5 of 6 go the right way. This met our marks. The wrong one is Mg's.", "Other dopants weren't checked, nor the effects of vacancies or strain.", "VASP's r²SCAN+rVV10 differs by 6% on 23 energies (of 36 meV per formula unit on average).", "In undoped crystals, on 33 energies (of 47 meV per formula unit on average), the differences from the RPA are 6% for r²SCAN+rVV10, 33% for r²SCAN, 13% for PBEsol, 35% for LDA and 50% for HSE06.", "A doped cell's stress-free phases are searched twice, the second time harder. So a lower form may remain.", "Another quasi-random arrangement of the dopants changed 84 energies between phases by 24% on average, and 28 meV per formula unit at most."], "energy_over_the_polar_phase_meV_per_formula_unit": {"monoclinic (P2₁/c)": {"r²SCAN+rVV10": -15.9, "r²SCAN": -30.3, "PBEsol": -34.1, "LDA": -21.5, "HSE06": -40.1, "methods_agree_on_the_sign": "yes"}, "antipolar orthorhombic (Pbca)": {"r²SCAN+rVV10": -13.0, "r²SCAN": -7.9, "PBEsol": -10.4, "LDA": -13.1, "HSE06": -4.8, "methods_agree_on_the_sign": "yes"}, "tetragonal (P4₂/nmc)": {"r²SCAN+rVV10": -20.5, "r²SCAN": -21.1, "PBEsol": -15.3, "LDA": -23.7, "HSE06": -19.5, "methods_agree_on_the_sign": "yes"}}, "lowest_of_these": {"r²SCAN+rVV10": "tetragonal", "r²SCAN": "monoclinic", "PBEsol": "monoclinic", "LDA": "tetragonal", "HSE06": "monoclinic"}, "r²SCAN+rVV10_over_the_polar_phase_in_two_other_quasi_random_arrangements_searched_once_meV_per_formula_unit": [{"monoclinic": -31.7, "antipolar": -16.7, "tetragonal": -37.8}, {"monoclinic": -12.3, "antipolar": -14.7, "tetragonal": -8.8}], "changes": {"from": "ZrO2, stress-free", "the monoclinic (P2₁/c) phase's energy over the polar phase's, in meV per formula unit": {"r²SCAN+rVV10": 18.3, "r²SCAN": 20.1, "PBEsol": 18.6, "LDA": 18.0, "HSE06": 22.6, "methods_agree_on_the_sign": "yes"}, "the antipolar orthorhombic (Pbca) phase's energy over the polar phase's, in meV per formula unit": {"r²SCAN+rVV10": 0.8, "r²SCAN": 2.1, "PBEsol": 0.8, "LDA": 0.1, "HSE06": 2.6, "methods_agree_on_the_sign": "too close to tell"}, "the tetragonal (P4₂/nmc) phase's energy over the polar phase's, in meV per formula unit": {"r²SCAN+rVV10": -47.3, "r²SCAN": -51.5, "PBEsol": -41.3, "LDA": -33.8, "HSE06": -51.2, "methods_agree_on_the_sign": "yes"}, "the polar phase's gap, in eV": {"r²SCAN+rVV10": -1.4, "r²SCAN": -1.36, "PBEsol": -1.25, "LDA": -1.32, "HSE06": -1.48, "methods_agree_on_the_sign": "yes"}, "the polar phase's last filled and first empty levels, in eV": {"HSE06": [0.09, -1.39]}}, "phases": {"polar orthorhombic (Pca2₁)": {"search": "PET-MAD relaxed 51 starts, of which 51 kept this phase, and r²SCAN+rVV10 refined 4.", "r²SCAN+rVV10": {"a_b_c_A": [5.285, 5.09, 5.113], "volume_per_cation_site_A3": 34.39, "by_element": {"Sr": {"coordination": 6.8, "bond_A": 2.395, "bader_charge_e": 1.59}, "Zr": {"coordination": 6.6, "bond_A": 2.143, "bader_charge_e": 2.69}, "W": {"coordination": 6.1, "bond_A": 1.961, "bader_charge_e": 3.13}, "O": {"coordination": 3.2, "bond_A": 2.127, "bader_charge_e": -1.32}}, "mean_anion_shifts_from_fluorite_A": {"tetragonal_along_a": 0.355, "polar_along_c": 0.275, "antipolar_along_c": 0.266}, "rms_shift_from_the_pure_phase_A": 0.14}, "r²SCAN": {"a_b_c_A": [5.308, 5.103, 5.129]}, "PBEsol": {"a_b_c_A": [5.271, 5.08, 5.102]}, "LDA": {"a_b_c_A": [5.222, 5.044, 5.061]}, "gap_eV": {"r²SCAN+rVV10": 3.0, "r²SCAN": 3.04, "PBEsol": 2.62, "LDA": 2.58, "HSE06": 4.04}}, "monoclinic (P2₁/c)": {"search": "PET-MAD relaxed 51 starts, of which 51 kept this phase, and r²SCAN+rVV10 refined 4.", "r²SCAN+rVV10": {"a_b_c_A": [5.285, 5.148, 5.259], "angles_deg": [90.0, 90.0, 98.8], "volume_per_cation_site_A3": 35.35, "by_element": {"Sr": {"coordination": 6.7, "bond_A": 2.378, "bader_charge_e": 1.58}, "Zr": {"coordination": 6.6, "bond_A": 2.141, "bader_charge_e": 2.68}, "W": {"coordination": 6.2, "bond_A": 1.968, "bader_charge_e": 3.13}, "O": {"coordination": 3.2, "bond_A": 2.129, "bader_charge_e": -1.32}}}, "r²SCAN": {"a_b_c_A": [5.352, 5.177, 5.244], "angles_deg": [90.0, 90.0, 99.1]}, "PBEsol": {"a_b_c_A": [5.303, 5.151, 5.235], "angles_deg": [90.0, 90.0, 99.3]}, "LDA": {"a_b_c_A": [5.234, 5.105, 5.208], "angles_deg": [90.0, 90.0, 99.2]}, "gap_eV": {"r²SCAN+rVV10": 2.93, "r²SCAN": 2.9, "PBEsol": 2.53, "LDA": 2.54, "HSE06": 3.96}, "last_filled_and_first_empty_levels'_shifts_from_the_polar_phase_eV": {"HSE06": [-0.02, -0.11]}}, "antipolar orthorhombic (Pbca)": {"search": "PET-MAD relaxed 51 starts, of which 51 kept this phase, and r²SCAN+rVV10 refined 2.", "r²SCAN+rVV10": {"a_b_c_A": [5.266, 5.061, 5.111], "volume_per_cation_site_A3": 34.06, "by_element": {"Sr": {"coordination": 6.9, "bond_A": 2.399, "bader_charge_e": 1.59}, "Zr": {"coordination": 6.7, "bond_A": 2.147, "bader_charge_e": 2.68}, "W": {"coordination": 6.6, "bond_A": 1.982, "bader_charge_e": 3.14}, "O": {"coordination": 3.2, "bond_A": 2.131, "bader_charge_e": -1.32}}}, "r²SCAN": {"a_b_c_A": [5.276, 5.075, 5.126]}, "PBEsol": {"a_b_c_A": [5.254, 5.052, 5.1]}, "LDA": {"a_b_c_A": [5.216, 5.014, 5.057]}, "gap_eV": {"r²SCAN+rVV10": 2.82, "r²SCAN": 2.82, "PBEsol": 2.46, "LDA": 2.44, "HSE06": 3.87}, "last_filled_and_first_empty_levels'_shifts_from_the_polar_phase_eV": {"HSE06": [0.04, -0.14]}}, "tetragonal (P4₂/nmc)": {"search": "PET-MAD relaxed 51 starts, of which 51 kept this phase, and r²SCAN+rVV10 refined 5.", "r²SCAN+rVV10": {"a_b_c_A": [5.239, 5.128, 5.111], "volume_per_cation_site_A3": 34.33, "by_element": {"Sr": {"coordination": 7.8, "bond_A": 2.446, "bader_charge_e": 1.6}, "Zr": {"coordination": 6.5, "bond_A": 2.147, "bader_charge_e": 2.69}, "W": {"coordination": 4.6, "bond_A": 1.856, "bader_charge_e": 3.11}, "O": {"coordination": 3.0, "bond_A": 2.118, "bader_charge_e": -1.32}}, "rms_shift_from_the_pure_phase_A": 0.22, "share_of_Hf_and_Zr_with_eight_bonds_of_those_that_vacancies_allow": 0.96}, "r²SCAN": {"a_b_c_A": [5.296, 5.129, 5.125]}, "PBEsol": {"a_b_c_A": [5.218, 5.118, 5.098]}, "LDA": {"a_b_c_A": [5.128, 5.098, 5.054]}, "gap_eV": {"r²SCAN+rVV10": 3.16, "r²SCAN": 3.34, "PBEsol": 2.78, "LDA": 2.74, "HSE06": 4.22}, "last_filled_and_first_empty_levels'_shifts_from_the_polar_phase_eV": {"HSE06": [-0.1, 0.07]}}, "non-polar orthorhombic (Pbcn)": {"search": "PET-MAD relaxed 27 starts, of which 0 kept this phase, and r²SCAN+rVV10 refined 2.", "not_found": "In r²SCAN+rVV10 it relaxed to a structure nearer to the tetragonal phase. It ended 0.23 Å rms from the pure tetragonal phase, with 0 atoms over 0.7 Å from its sites, and 14% of the way to the polar phase. That end lies at -18.3 meV per formula unit from the polar phase."}}, "r²SCAN+rVV10_structure_of_the_polar_phase": {"cell_A": [[10.571, 0.0, 0.0], [0.0, 10.181, 0.0], [0.0, 0.0, 10.226]], "fractional_positions": {"Sr": "0.0093 0.0053 0.0037; 0.5095 0.5010 0.4986", "Zr": "0.0171 0.0089 0.5000; 0.9856 0.2444 0.2527; 0.9870 0.2409 0.7488; 0.0110 0.5077 0.0009; 0.0141 0.5087 0.5003; 0.9830 0.7441 0.2560; 0.9808 0.7405 0.7485; 0.2360 0.0110 0.2463; 0.2340 0.0093 0.7494; 0.2620 0.2389 0.9931; 0.2678 0.2357 0.4966; 0.2331 0.5054 0.7545; 0.2692 0.7437 0.9967; 0.2622 0.7475 0.5044; 0.5162 0.0094 0.0012; 0.5142 0.0057 0.4948; 0.4909 0.2397 0.2515; 0.4847 0.2381 0.7513; 0.5146 0.5060 0.9996; 0.4885 0.7429 0.2487; 0.7377 0.0121 0.2495; 0.7398 0.0096 0.7546; 0.7660 0.2470 0.0033; 0.7680 0.2403 0.5023; 0.7353 0.5122 0.2487; 0.7333 0.5059 0.7497; 0.7674 0.7437 0.9985; 0.7632 0.7421 0.4982", "W": "0.2323 0.5123 0.2498; 0.4863 0.7401 0.7480", "O": "0.1406 0.1612 0.1348; 0.1202 0.1436 0.3766; 0.1336 0.1404 0.6229; 0.1311 0.1570 0.8656; 0.0727 0.4248 0.1934; 0.1924 0.4163 0.4125; 0.0713 0.4072 0.6754; 0.1838 0.4140 0.9332; 0.1489 0.6383 0.1338; 0.1130 0.6421 0.3763; 0.1389 0.6383 0.6259; 0.1118 0.6420 0.8793; 0.0805 0.9011 0.2025; 0.1884 0.9114 0.4364; 0.0722 0.9026 0.6749; 0.1971 0.9009 0.9173; 0.3842 0.1210 0.1240; 0.3694 0.0871 0.3738; 0.3838 0.1054 0.6234; 0.3695 0.1007 0.8759; 0.3115 0.3692 0.1842; 0.4256 0.3128 0.4190; 0.3214 0.3479 0.6700; 0.4281 0.3410 0.9295; 0.3834 0.6034 0.1292; 0.3436 0.6131 0.3623; 0.3882 0.6250 0.6433; 0.3689 0.6098 0.8754; 0.3299 0.8517 0.1624; 0.4362 0.8311 0.4315; 0.3286 0.8416 0.6842; 0.4448 0.8337 0.9128; 0.6341 0.1426 0.1239; 0.6169 0.1394 0.3735; 0.6347 0.1323 0.6258; 0.6115 0.1443 0.8779; 0.5666 0.4069 0.1771; 0.6968 0.3953 0.4121; 0.5764 0.3992 0.7005; 0.6843 0.4165 0.9363; 0.6321 0.6422 0.1190; 0.6278 0.6566 0.3660; 0.6300 0.6583 0.6384; 0.6053 0.6495 0.8693; 0.5705 0.9096 0.1795; 0.6830 0.9123 0.4332; 0.5598 0.8927 0.6877; 0.6836 0.9141 0.9323; 0.8727 0.1234 0.1385; 0.8697 0.1071 0.3794; 0.8889 0.1045 0.6275; 0.8547 0.1232 0.8685; 0.8319 0.3593 0.1694; 0.9436 0.3373 0.4332; 0.8217 0.3437 0.6745; 0.9392 0.3409 0.9289; 0.8892 0.6170 0.1239; 0.8678 0.6035 0.3760; 0.8817 0.6065 0.6232; 0.8613 0.5955 0.8764; 0.8231 0.8492 0.1726; 0.9308 0.8400 0.4305; 0.8151 0.8453 0.6739; 0.9196 0.8261 0.9108"}}, "run_times": ["one phase's search with PET-MAD, and its r²SCAN+rVV10 relaxations in our DFT code, 20 runs (96 atoms): 143 to 975 s each on 8 vCPUs (AMD EPYC, AMD EPYC 9755, Intel Xeon, Intel Xeon 6975P-C).", "tighter r²SCAN+rVV10 relaxations of the phases in our DFT code, 12 runs (96 atoms): 49 to 93 s each on 8 vCPUs (AMD EPYC 9755).", "r²SCAN+rVV10 single points in our DFT code, with a search for lower electronic states and Bader charges (96 atoms): 1,522 s on 8 vCPUs (AMD EPYC 9755).", "the phases, bands and saddle relaxed again in r²SCAN, in our DFT code, with steps from PET-MAD (96 atoms): 2,209 s on 8 vCPUs (AMD EPYC 9755).", "tighter r²SCAN relaxations of the phases in our DFT code (96 atoms): 272 s on 8 vCPUs (AMD EPYC 9755).", "r²SCAN single points in our DFT code, with a search for lower electronic states (96 atoms): 875 s on 8 vCPUs (AMD EPYC 9755).", "the phases, bands and saddle relaxed again in PBEsol, in our DFT code, with steps from PET-MAD (96 atoms): 1,250 s on 8 vCPUs (AMD EPYC 9755).", "tighter PBEsol relaxations of the phases in our DFT code (96 atoms): 199 s on 8 vCPUs (AMD EPYC 9755).", "PBEsol single points in our DFT code, with a search for lower electronic states (96 atoms): 187 s on 8 vCPUs (AMD EPYC 9755).", "the phases, bands and saddle relaxed again in LDA, in our DFT code, with steps from PET-MAD (96 atoms): 2,387 s on 8 vCPUs (AMD EPYC 9755).", "tighter LDA relaxations of the phases in our DFT code (96 atoms): 159 s on 8 vCPUs (AMD EPYC 9755).", "LDA single points in our DFT code, with a search for lower electronic states (96 atoms): 129 s on 8 vCPUs (AMD EPYC 9755).", "HSE06 single points in our DFT code, with a search for lower electronic states, 2 runs (96 atoms): 28 to 58 s each on one H100.", "r²SCAN+rVV10 single points in our DFT code, with a search for lower electronic states, 2 runs (96 atoms): 187 to 201 s each on 8 vCPUs (AMD EPYC 9755)."]}